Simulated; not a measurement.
{"formula": "Y3RhIr2In3", "space_group": "P-62m", "property": "electric field gradients and quadrupole couplings", "method": {"name": "r²SCAN", "program": "dft", "known_error": "These runs use's own PAW data, which differ from the ground state's."}, "notes": ["The gradients are for atoms at rest. Vzz is the tensor's principal value of largest size. A coupling is the size of eQVzz/h, for the isotope's tabulated quadrupole moment Q (Stone, IAEA, INDC(NDS)-0833, 2021).", "Spin–orbit coupling is left out, which can move the gradients at and beside Ir and In. In our tests it moved some heavy elements' by next to nothing, and Bi's in Bi₂Se₃ by over half."], "caution": "Some of these results are doubtful; see the notes after them.", "values": {"sites": {"Y": {"Vzz_1e21_V_per_m2": -3.27, "asymmetry": 0.83}, "Rh": {"Vzz_1e21_V_per_m2": 5.5, "asymmetry": 0.0}, "Ir": {"Vzz_1e21_V_per_m2": 28.3, "asymmetry": 0.0, "Vzz_axis": "along c", "isotope": "191Ir", "quadrupole_coupling_size_MHz": 558, "highest_NQR_line_MHz": 279}, "In": {"Vzz_1e21_V_per_m2": -2.81, "asymmetry": 0.53, "isotope": "115In", "quadrupole_coupling_size_MHz": 52.5, "highest_NQR_line_MHz": 8.56}}}, "structure": {"cell": {"a": 7.492, "c": 3.913}, "sites": [["Y", "3f", 0.4094, 0, 0], ["Rh", "1a", 0, 0, 0], ["Ir", "2d", "1/3", "2/3", 0.5], ["In", "3g", 0.7457, 0, 0.5]], "relaxed_in": "r²SCAN", "starting_structure": "a calculated one from the Open Quantum Materials Database"}, "ground_state": {"method": "r²SCAN", "program": "dft", "energy_above_hull_meV_per_atom": 0, "magnetic_order": "none"}, "notes_on_the_results": {"notes": ["By Löwdin's projections in the DFT code, Ir's d orbitals hold 8.24 electrons, and dxy + dx²−y² − (dxz + dyz)/2 − dz² is −0.05, with z along the axis of Vzz. These counts move charge from anions to cations, so they compare only between sites with like neighbours, and to about 0.03 electron. A positive imbalance makes Vzz more positive, but uneven p orbitals, which aren't counted, often outweigh it.", "The gradient at Ir is less sure than the known error says.", "At Y, Rh and In, a coarser mesh of k-points may change the gradient by up to a quarter, or by 0.04 × 10²¹ V/m² where it is small.", "Where the asymmetry is near 1, Vzz's sign and axis say little."]}, "run_times": {"this_property": ["r²SCAN single point with electric field gradients (9 atoms, 2,541 k-points): 2.7 min on 4 vCPUs (Intel Xeon).", "r²SCAN single point with electric field gradients on a coarser k-mesh as a check (9 atoms, 1,296 k-points): 36 s on 4 vCPUs (Intel Xeon).", "r²SCAN single point (9 atoms, 637 k-points): 30 s on 4 vCPUs (AMD EPYC).", "Together these used 15 vCPU-minutes."]}}